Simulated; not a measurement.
{"formula": "AuScO2", "space_group": "R-3m", "property": "refractive index and optical absorption", "method": {"name": "r²SCAN by independent particles, moved to HSE06's gap, without excitons, local fields, phonons or spin–orbit coupling", "program": "dft", "known_error": "In our tests on 54 crystals with direct gaps over 1.2 eV, it missed the refractive index measured below the gap by 3% on average, while Abbe numbers were about a quarter too high, and absorption near the edge was often only half the measured."}, "notes": ["The onsets share the error of HSE06's gap. In our tests on 150 semiconductors to which it gave 1 to 4 eV, HSE06 missed the measured gap by 0.3 eV on average, and was up to about 1 eV too narrow in ionic ones.", "Coordinates of k are in the reciprocal axes of the conventional cell.", "The remaining notes are on the crystal's structure and ground state.", "In our tests on compounds of Rh, Ir, Pd, Pt or Au with oxygen or a halogen, the gap in r²SCAN was typically 30 to 50% narrower than HSE06's, which may itself be too wide.", "With spin–orbit coupling a gap in r²SCAN is usually too narrow, so it needn't be nearer the real one than the gap without."], "caution": "Some of these results are doubtful; see the notes after them.", "structure": {"cell": {"a": 3.236, "c": 18.255}, "sites": [["Au", "3a", 0, 0, 0], ["Sc", "3b", 0, 0, 0.5], ["O", "6c", 0, 0, 0.112]], "relaxed_in": "r²SCAN", "starting_structure": "a calculated one from the Open Quantum Materials Database"}, "values": {"refractive_index_at_long_wavelengths": 2.48, "electronic_permittivity": 6.17, "refractive_index_at_589_nm": 2.67, "refractive_index_at_589_nm_by_polarisation": {"across c": 2.8, "along c": 2.41}, "birefringence_at_long_wavelengths": 0.252, "birefringence_at_589_nm": 0.387, "abbe_number": 8.5, "onset_of_direct_absorption_at_1_per_μm_eV": 2.95, "onset_above_band_gap_eV": 0.0, "onset_of_direct_absorption_at_10_per_μm_eV": 3.04, "direct_absorption_at_589_nm_per_μm": 0, "efficiency_of_an_ideal_solar_cell_0.5_μm_thick_by_direct_absorption_percent": 5.2}, "ground_state": {"method": "r²SCAN", "program": "dft", "energy_above_hull_meV_per_atom": 18, "magnetic_order": "none"}, "notes_on_the_results": {"notes": ["Every transition is moved up by 0.67 eV, which makes the least direct gap 2.95 eV, as in HSE06. That is also its band gap.", "The transition across r²SCAN's least direct gap, at the zone-boundary point k = (0.5, 0, 0.5), is allowed: its Kane energy 2|p|²/m is 4.16 eV, as a mean over polarisations (5.7 across c and 1.0 along c).", "The polarisations' onsets lie close together: their spread, from where one reaches 1 per μm to where all do, is 0.01 eV.", "Up to 10 eV, the mean ε₂, smoothed, has peaks of 6.9 at 4.2 eV, 8.0 at 5.1 eV, 4.7 at 7.4 eV and 7.3 at 8.5 eV.", "Sunlight (AM1.5G) offers 2.1 mA/cm² above the band gap of 2.95 eV, of which a film 500 nm thick on a mirror, with no reflection at its front, absorbs 2.1. With only the radiative loss of a perfect absorber with that gap, a film's efficiency would be 5.2%.", "Spin–orbit coupling, which is left out, narrows the least direct gap by 0.25 eV, and may move the onsets by as much. The Abbe number would be lower, with the edge so near to blue light."]}, "run_times": {"this_property": ["HSE06 single point with band energies (4 atoms, 196 k-points, bands at 5 k-points): 10 s on 16 vCPUs (AMD EPYC).", "r²SCAN single point with independent-particle optics, 2 runs (4 atoms, 338 k-points): 5 s (1 k-point for the optics, 12 empty bands) and 72 s (18 empty bands) on 4 vCPUs (AMD EPYC).", "Together these used 7.8 vCPU-minutes."]}}